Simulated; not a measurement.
{"formula": "NiTiSnS3", "space_group": "P2_1/m", "property": "band gap under pressure", "method": {"name": "r²SCAN, from cells of slightly less and more volume with the shape and atoms relaxed, at 0 K", "program": "dft", "known_error": "In our tests of r²SCAN on nine mostly stiff crystals without moments, the gap's dE/d ln V was on average 1.0 eV from the measured one and its dE/dP 7 meV per GPa, though a soft crystal's error per GPa can be many times that."}, "notes": ["The slopes leave out spin–orbit coupling, which can change them."], "caution": "Some of these results are doubtful; see the notes after them.", "values": {"gap_slope_with_pressure_meV_per_GPa": null, "gap_slope_with_log_volume_eV": 0.77, "least_direct_gap_slope_with_log_volume_eV": 0.78, "hydrostatic_bulk_modulus_GPa": null}, "structure": {"cell": {"a": 7.473, "b": 3.529, "c": 9.169, "beta": 109.51}, "sites": [["Ni", "2e", 0.0557, 0.25, 0.1178], ["Ti", "2e", 0.6799, 0.25, 0.6569], ["Sn", "2e", 0.1988, 0.25, 0.8214], ["S", "2e", 0.0987, 0.25, 0.3667], ["S", "2e", 0.554, 0.25, 0.366], ["S", "2e", 0.7579, 0.25, 0.9308]], "relaxed_in": "r²SCAN", "starting_structure": "a calculated one from the Alexandria database"}, "ground_state": {"method": "r²SCAN", "program": "dft", "energy_above_hull_meV_per_atom": 96, "band_gap_eV": 0.09, "band_gap_with_spin_orbit_eV": 0.09, "magnetic_order": "none"}, "notes_on_the_results": {"notes": ["With 1% less and more volume (steps of 0.01 in ln V), and the shape and atoms relaxed, the pressure changes by +0.27 and −0.23 GPa, which is a bulk modulus of 25.0 GPa. Each 1% of volume changes a by 0.76%, b by 0.06% and c by 0.39%, and the angles too. Since layers, chains and molecules are too easily squeezed without dispersion forces, that modulus can't be trusted, and nor can a slope per GPa, so neither counts as a result.", "The r²SCAN gap changes by −7 meV when squeezed and by +9 meV when stretched, so dE/d ln V is 0.77 eV and dE/dP is −31.0 meV per GPa.", "The least direct gap changes by −7 meV when squeezed and by +9 meV when stretched, so its dE/d ln V is 0.78 eV and its dE/dP is −31.1 meV per GPa.", "A slope of under 1 eV in the volume is within the method's error, so even its sign is unsure.", "The remaining notes are on the crystal's structure and ground state.", "In r²SCAN, a gap as narrow as this crystal's is often half the real one, or less."]}, "run_times": {"this_property": ["r²SCAN relaxation in a fixed cell, 9 runs (12 atoms, 180 k-points): from 7 s (1 step) to 16 s (5 steps) on 16 vCPUs, summing to 1.8 min.", "r²SCAN single point with band energies, 3 runs (12 atoms, 120 k-points, bands at 167 k-points): 6 to 12 s each on 16 vCPUs, summing to 24 s.", "Together these used 35 vCPU-minutes."]}}